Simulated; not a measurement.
{"formula": "Zr2Co", "space_group": "I4/mcm", "property": "a calculation that gave no result", "of": "relaxed structure and ground state", "method": {"name": "LAK", "program": "VASP 6.6.1", "in_general": "The crystal is relaxed with density functional theory in VASP, a plane-wave PAW code, using LAK, a meta-GGA functional, with spin. DFT starts from a learned potential's guess (PET-MAD or PET-OMat) where that lies near the starting structure, and from the starting structure too where the guess goes far. A few collinear magnetic orders are tried wherever a moment survives, and the relaxation keeps the starting symmetry unless such an order lowers it. All this is at 0 K, for perfectly ordered crystals, without zero-point energy, spin–orbit coupling, a Hubbard U or long-range dispersion forces. VASP gives the energies, forces and stresses, and our own optimiser moves the atoms and the cell, with the stress corrected for the finite cutoff."}, "notes": ["Its times may leave out other runs that it had begun."], "structure": {"relaxed_in": null, "starting_structure": "a measured one from the Crystallography Open Database", "before_relaxation": {"space_group": "I4/mcm", "cell": {"a": 6.364, "c": 5.518}, "sites": [["Zr", "8h", 0.1704, 0.6704, 0], ["Co", "4a", 0, 0, 0.25]]}}, "notes_on_the_results": {"notes": ["The electrons settled in another state when the bands were calculated."]}, "run_times": {"this_calculation": ["VASP, LAK single point, 13 runs: from 93 s (6 atoms, 192 k-points, light settings) to 57 min (12 atoms, 96 k-points, spin-polarised, light settings) on 4 vCPUs, summing to 3.9 h.", "VASP, LAK single point, 6 runs (spin-polarised): from 19 min (24 atoms, 64 k-points, light settings) to 66 min (24 atoms, 48 k-points, light settings) on 16 vCPUs, summing to 2.8 h.", "The learned potential PET-OMat, finite-difference Hessian to precondition DFT's relaxation, 4 runs: from 8 s (6 atoms) to 9 s (24 atoms) on 4 vCPUs (AMD EPYC), summing to 34 s.", "VASP, LAK relaxation, 3 runs (spin-polarised): from 9.8 min (6 atoms, 192 k-points, 5 steps) to 39 min (12 atoms, 96 k-points, 6 steps) on 16 vCPUs, summing to 64 min.", "VASP, LAK relaxation (24 atoms, 75 k-points, spin-polarised, 4 steps): 45 min on 32 vCPUs (AMD EPYC).", "VASP, LAK single point with band energies, 3 runs (12 atoms, 180 k-points, bands at 109 k-points, spin-polarised): 33 to 62 min each on 16 vCPUs, summing to 2.2 h.", "Together these used 137 vCPU-hours."]}}